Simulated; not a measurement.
{"formula": "Sr3Ni4Sn4", "space_group": "I-43m", "property": "relaxed structure and formation energy", "method": {"name": "r²SCAN", "program": "dft", "known_error": "On magnetic metals in our tests, it missed measured formation enthalpies by 0.08 eV per atom and volumes by 2% on average. Its competing phases and elements may have used any of our builds. Put on one zero, their energies agreed within 0.13 meV per atom in nine of ten, but about one magnetic run in fifty ended in another state."}, "notes": ["A learned potential took the relaxation's first steps, and DFT finished it. No distortion of lower symmetry was looked for, except any that an order of spins or orbitals brings, so the crystal may be unstable against one.", "The values with spin–orbit coupling rest on a further run, with no atom moved and the spins started along c. All the others leave it out.", "The hull is built from a list of measured and predicted phases of these elements, in the same method. Most of those were relaxed by a learned potential and then loosely by DFT, which in a few left the potential's cell as it was.", "In our tests the cohesive energies of 22 transition metals missed by 0.4 eV per atom on average, and a compound carries its elements' errors in proportion.", "The states at the Fermi level are averaged over about 0.1 eV.", "The formation energy is relative to fcc Sr (ferromagnetic in r²SCAN, unlike the real metal; the moments lower that metal by about 8 meV per Sr atom), ferromagnetic fcc Ni and grey Sn.", "Our list of phases has no other structure of this formula, so none was compared.", "r²SCAN puts grey tin, the reference for Sn, about 0.1 eV per atom too far below white tin, the metal (against the real difference in Mehl et al., arXiv:2010.07168). So a metal's formation energy can be about 0.1 eV too high for each Sn atom, as our fit to measured intermetallics also finds, with a wide scatter. That changes its energy above the hull only where elemental Sn is a competing phase.", "r²SCAN can give a metal moments that are too large, or that the real one lacks, and can choose the wrong order."], "values": {"formation_energy_eV_per_atom": -0.432, "energy_above_hull_meV_per_atom": 50, "cohesive_energy_eV_per_atom": 3.8, "band_gap_eV": 0.0, "states_at_fermi_level_per_eV_per_atom": 0.24, "unenhanced_sommerfeld_coefficient_mJ_per_K2_per_mol_of_atoms": 0.57, "density_g_per_cm3": 6.55, "volume_Å3_per_atom": 22.4, "magnetic_order": "ferromagnetic", "kind_of_order_is_decided_in_this_method": true, "net_moment_μB_per_formula_unit": 1.98, "formation_energy_with_spin_orbit_eV_per_atom": -0.433, "band_gap_with_spin_orbit_eV": 0.0, "states_at_fermi_level_with_spin_orbit_per_eV_per_atom": 0.26, "dimensions_of_bonding": 3, "is_polar": false, "nearest_neighbours_Å": {"Ni–Sn": 2.54, "Sr–Sn": 3.25}, "neighbours": {"Sr": "8 Sn (4 at 3.25 and 4 at 3.73 Å), 4 Ni at 3.29 Å and 4 Sr at 3.95 Å", "Ni": "4 Sn (1 at 2.54 and 3 at 2.63 Å), 3 Ni at 2.64 Å and 3 Sr at 3.29 Å", "Sn": "4 Ni (1 at 2.54 and 3 at 2.63 Å) and 6 Sr (3 at 3.25 and 3 at 3.73 Å)"}, "lowest_mixture_of_other_formulas": [{"formula": "SrSn", "space_group": "Cmcm", "share_of_atoms": 0.545, "formation_energy_eV_per_atom": -0.795, "structure_is_from": "the Materials Project"}, {"formula": "Ni3Sn2", "space_group": "Pnma", "share_of_atoms": 0.227, "formation_energy_eV_per_atom": -0.215, "structure_is_from": "the Materials Project"}, {"formula": "Ni", "share_of_atoms": 0.227}], "energy_above_that_mixture_meV_per_atom": 50}, "structure": {"cell": {"a": 7.899}, "sites": [["Sr", "6b", 0, 0.5, 0.5], ["Ni", "8c", 0.1182, 0.1182, 0.1182], ["Sn", "8c", 0.3039, 0.3039, 0.3039]], "relaxed_in": "r²SCAN", "before_relaxation": {"source": "a calculated one from the Alexandria database", "space_group": "I-43m", "cell": {"a": 7.961}, "sites": [["Sr", "6b", 0, 0.5, 0.5], ["Ni", "8c", 0.1199, 0.1199, 0.1199], ["Sn", "8c", 0.3043, 0.3043, 0.3043]]}}, "notes_on_the_results": {"notes": ["The relaxed crystal is itself among the listed phases, one from Alexandria.", "Its electrons could fill whole bands, but these overlap the next by at least 1.61 eV."]}, "run_times": {"relaxation_and_ground_state": ["The learned potential PET-OMat, first guess at the structure, which DFT may not use (11 atoms): 7 s on 4 vCPUs (AMD EPYC).", "r²SCAN single point, 6 runs (11 atoms): from 8 s (5×5×5 k-mesh, light settings) to 78 s (5×5×5 k-mesh, spin-polarised, light settings) on 4 vCPUs (AMD EPYC), summing to 2.9 min.", "r²SCAN single point, 5 runs (22 atoms, spin-polarised): from 10 s (108 k-points, light settings) to 71 s (256 k-points) on 16 vCPUs (AMD EPYC), summing to 2.7 min.", "r²SCAN relaxation (11 atoms, 6×6×6 k-mesh, spin-polarised, 4 steps): 12 s on 16 vCPUs (AMD EPYC).", "r²SCAN single point with band energies, 2 runs (11 atoms, 8×8×8 k-mesh, spin-polarised): 14 s (bands at 5 k-points) and 24 s (bands at 50 k-points) on 16 vCPUs (AMD EPYC).", "r²SCAN single point with density of states (11 atoms, 5×5×5 k-mesh, 10×10×10 k-mesh for the density of states, spin-polarised): 15 s on 16 vCPUs (AMD EPYC).", "r²SCAN+SOC single point with density of states (11 atoms, 5×5×5 k-mesh, 10×10×10 k-mesh for the density of states): 76 s on 16 vCPUs (AMD EPYC).", "Together these used 93 vCPU-minutes."]}}